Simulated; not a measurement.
{"formula": "LiOsO3", "space_group": "R-3c", "property": "relaxed structure and formation energy", "method": {"name": "r²SCAN", "program": "dft", "known_error": "On oxides and halides in our tests, it missed measured formation enthalpies by 0.07 eV per atom and volumes by 1% on average. Its competing phases and elements may have used one too. Put on one zero, their energies agreed within 0.13 meV per atom in nine of ten, but about one magnetic run in fifty ended in another state."}, "notes": ["A learned potential took the relaxation's first steps, and DFT finished it. No distortion of lower symmetry was looked for, except any that an order of spins or orbitals brings, so the crystal may be unstable against one.", "The values with spin–orbit coupling rest on a further run, with no atom moved and the spins started along c. All the others leave it out.", "The hull is built from a list of measured and predicted phases of these elements, in the same method. Most of those were relaxed by a learned potential and then loosely by DFT, which in a few left the potential's cell as it was.", "In our tests the cohesive energies of 22 transition metals missed by 0.4 eV per atom on average, and a compound carries its elements' errors in proportion.", "The formation energy is relative to bcc Li, hcp Os and O₂ molecules.", "A real form can lie above another if it is made at high pressure or temperature. DFT can also misrank two forms, as r²SCAN puts rutile above anatase, and hcp Co above bcc.", "With spin–orbit coupling a gap in r²SCAN is usually too narrow, so it needn't be nearer the real one than the gap without.", "The magnetic orders were compared without spin–orbit coupling, which is strong on Os, and can change which is lowest.", "r²SCAN can choose the wrong magnetic order, or give one to a crystal that really has none."], "caution": "Some of these results are doubtful; see the notes after them.", "values": {"formation_energy_eV_per_atom": -1.511, "energy_above_hull_meV_per_atom": 7, "cohesive_energy_eV_per_atom": 5.15, "band_gap_eV": 0.53, "gap_is_direct": false, "least_direct_gap_eV": 0.87, "density_g_per_cm3": 8.25, "volume_Å3_per_atom": 9.87, "magnetic_order": "antiferromagnetic", "kind_of_order_is_decided_in_this_method": true, "net_moment_μB_per_formula_unit": 0.0, "formation_energy_with_spin_orbit_eV_per_atom": -1.516, "band_gap_with_spin_orbit_eV": 0.37, "dimensions_of_bonding": 3, "is_polar": false, "nearest_neighbours_Å": {"Li–O": 1.91, "Os–O": 1.94}, "neighbours": {"Li": "9 O (3 at 1.91 and 6 at 2.72 Å) [3 more O at 3.19 Å]", "Os": "6 O at 1.94 Å [OsO₆ octahedron]", "O": "3 Li (1 at 1.91 and 2 at 2.72 Å) and 2 Os at 1.94 Å"}, "shortest_distances_of_other_pairs_Å": {"Li–Os": 3.14, "Li–Li": 3.67, "Os–Os": 3.67}, "lowest_mixture_of_other_formulas": [{"formula": "LiOs2O6", "space_group": "P321", "share_of_atoms": 0.45, "formation_energy_eV_per_atom": -1.347, "structure_is_from": "Alexandria"}, {"formula": "Li3OsO4", "space_group": "P-1", "share_of_atoms": 0.4, "formation_energy_eV_per_atom": -1.806, "structure_is_from": "our own calculations"}, {"formula": "OsO2", "space_group": "P4_2/mnm", "share_of_atoms": 0.15, "formation_energy_eV_per_atom": -1.048, "structure_is_from": "the Materials Project"}], "energy_above_that_mixture_meV_per_atom": -25}, "structure": {"cell": {"a": 5.1, "c": 13.145}, "sites": [["Li", "6a", 0, 0, 0.25], ["Os", "6b", 0, 0, 0], ["O", "18e", 0.3744, 0, 0.25]], "relaxed_in": "r²SCAN", "before_relaxation": {"source": "a calculated one from the Materials Project", "space_group": "R-3c", "cell": {"a": 5.116, "c": 13.157}, "sites": [["Li", "6a", 0, 0, 0.25], ["Os", "6b", 0, 0, 0], ["O", "18e", 0.3721, 0, 0.25]]}}, "notes_on_the_results": {"notes": ["Through its 9 O, Li shares faces with 2 Os, edges with 6 Li and 6 Os, and corners with 6 Li. Through its 6 O, Os shares faces with 2 Li, edges with 6 Li, and corners with 6 Os (Os–O–Os 142°).", "The crystal lies 7 meV per atom above another structure of this formula, one from the Materials Project in space group R3c. That structure has a formation energy of −1.517 eV per atom and 9.8 Å³ per atom, and is listed with 10 atoms in its primitive cell. On its own mesh of k-points, that structure's gap is 0.7 eV in r²SCAN (a full calculation may find another magnetic order, and a gap that differs by about 1 eV). The Materials Project or the COD lists a sample in that space group.", "The relaxed crystal is itself among the listed phases, one from the Materials Project, and the Materials Project or the COD lists a sample in its space group.", "The band gap is indirect, from a point near k = (0.36, 0.07, 0.73) to a point near k = (0.04, 0.2, 0.42). The least direct gap lies at a point near k = (0.16, 0.17, 0.61). Here k is in the reciprocal axes of the conventional cell.", "Without a U, the gap in r²SCAN of a compound with moments on an open d shell can be several times too narrow."]}, "run_times": {"relaxation_and_ground_state": ["r²SCAN single point, 10 runs (10 atoms): from 6 s (320 k-points, light settings) to 34 s (400 k-points, spin-polarised, light settings) on 4 vCPUs (AMD EPYC), summing to 2.8 min.", "r²SCAN single point, 8 runs (spin-polarised): from 6 s (10 atoms, 6×6×6 k-mesh, light settings) to 14 s (20 atoms, 200 k-points, light settings) on 16 vCPUs (AMD EPYC), summing to 75 s.", "r²SCAN relaxation, 5 runs (spin-polarised): from 9 s (10 atoms, 432 k-points, 5 steps) to 22 s (20 atoms, 98 k-points, 7 steps) on 16 vCPUs (AMD EPYC), summing to 72 s.", "r²SCAN single point with band energies, 3 runs (10 atoms, 432 k-points, spin-polarised): from 9 s (bands at 98 k-points) to 11 s (bands at 90 k-points) on 16 vCPUs (AMD EPYC), summing to 31 s.", "r²SCAN single point with band energies (10 atoms, 5×5×5 k-mesh, bands at 18 k-points, spin-polarised): 10 s on 4 vCPUs (AMD EPYC).", "r²SCAN+SOC single point with band energies, 2 runs (10 atoms, 5×5×5 k-mesh): 15 s (bands at 18 k-points) and 49 s (with a search for the band edges over many further k-points) on 16 vCPUs (AMD EPYC).", "Together these used 76 vCPU-minutes."]}}